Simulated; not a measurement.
{"formula": "Zn3In2Ga4", "space_group": "Fmmm", "property": "Bader charges", "method": {"name": "r²SCAN, with Bader's analysis of the density", "program": "our DFT code", "known_error": "In our tests on over 100 crystals, our DFT code's and VASP's mean charges of an element differed by 0.01 e in the median, and by about 0.3 e at most, in perchlorates, where our DFT code's match a calculation with all the electrons."}, "notes": ["A Bader charge is not an oxidation state: in a salt it's usually smaller, and in an alloy it also counts how the atoms share the space.", "Our own script averages the atoms' charges, and gives any maximum of the density on a bond between two like atoms of a non-metal or metalloid to those atoms.", "Electrons between the atoms, as in an electride, count as an atom's unless the density has a maximum there."], "structure": {"cell": {"a": 4.84, "b": 11.873, "c": 11.969}, "sites": [["Zn", "4a", 0, 0, 0], ["Zn", "8e", 0.25, 0.25, 0], ["In", "8i", 0, 0, 0.3676], ["Ga", "16m", 0, 0.1624, 0.1803]], "relaxed_in": "r²SCAN", "starting_structure": "a calculated one from the Alexandria database"}, "values": {"mean_charges_e": {"Zn": -0.01, "In": 0.19, "Ga": -0.08}, "mean_basin_volumes_Å3": {"Zn": 16.8, "In": 23.1, "Ga": 18.9}}, "ground_state": {"method": "r²SCAN", "program": "our DFT code", "energy_above_hull_meV_per_atom": 125, "magnetic_order": "none"}, "run_times": {"this_property": ["Our DFT code, r²SCAN single point with Bader charges (9 atoms, 500 k-points): 43 s on 4 vCPUs (Intel Xeon)."]}}